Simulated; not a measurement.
{"formula": "Cd4Te2SeS", "space_group": "I-42m", "property": "dielectric response", "method": {"name": "r²SCAN perturbation theory for the field, and r²SCAN+rVV10 finite displacements for the vibrations, at 0 K", "program": "dft", "known_error": "In our tests against measurements, in r²SCAN, electronic permittivities of main-group and closed-shell compounds were typically 4% too high (65 crystals), and static ones under 20 were 4% off (85, mostly measured at room temperature)."}, "notes": ["In our tests on crystals that have gaps under 1.5 eV and no Pb or Bi, the electronic permittivity was up to 40% off.", "The indices and the reflectance, at normal incidence, hold well below the gap and above the vibrations, and the polarisability is by Clausius and Mossotti's relation. A single permittivity is a mean over directions, and the single index and the reflectance follow from the mean electronic permittivity. The principal indices are listed lowest first, and the birefringence is their spread.", "Tensors have x along a and y in the plane of a and b, and a Born tensor is that of the atom at its site's listed position, with a row for each direction of the field.", "The listed frequencies are harmonic, at Γ and transverse, with each degenerate set given once. Stability away from Γ wasn't calculated.", "The static permittivity is for a cell that keeps its shape, so it leaves out any part from a piezoelectric strain.", "The values leave out spin–orbit coupling.", "The remaining notes are on the crystal's structure and ground state.", "Without spin–orbit coupling, a narrow gap in r²SCAN+rVV10 of a compound of Sb, Te, Hg or Tl can be too wide as well as too narrow.", "With spin–orbit coupling a gap in r²SCAN+rVV10 is usually too narrow, so it needn't be nearer the real one than the gap without."], "caution": "Some of these results are doubtful; see the notes after them.", "values": {"static_permittivity": 10.3, "electronic_permittivity": 6.89, "ionic_permittivity": 3.4, "refractive_index": 2.63, "principal_refractive_indices": [2.622, 2.627, 2.627], "birefringence": 0.006, "reflectance_below_the_gap": 0.201, "electronic_polarisability_Å3_per_formula_unit": 38.5, "static_permittivity_tensor": [[10.3, 0, 0], [0, 10.3, 0], [0, 0, 10.2]], "electronic_permittivity_tensor": [[6.9, 0, 0], [0, 6.9, 0], [0, 0, 6.87]], "born_charges_e": [{"site": "Cd", "mean": 2.24, "tensor": [[2.24, 0.04, 0.01], [0.04, 2.24, 0.01], [0.03, 0.03, 2.23]]}, {"site": "Te", "mean": -1.99, "tensor": [[-1.91, 0.02, 0], [-0.02, -1.91, 0], [0, 0, -2.17]]}, {"site": "Se", "mean": -2.34, "tensor": [[-2.47, 0, 0], [0, -2.47, 0], [0, 0, -2.08]]}, {"site": "S", "mean": -2.63, "tensor": [[-2.7, 0, 0], [0, -2.7, 0], [0, 0, -2.49]]}], "infrared_active_frequencies_cm-1": [37, 48, 57, 146, 146, 149, 163, 171, 251, 254], "permittivity_that_each_adds": [0.0, 0.01, 0.01, 0.31, 0.64, 1.11, 0.25, 0.37, 0.21, 0.47], "other_optical_frequencies_cm-1": [55, 124, 125, 136, 157], "highest_polar_longitudinal_frequency_cm-1": 270}, "structure": {"cell": {"a": 6.262, "c": 12.422}, "sites": [["Cd", "8i", 0.2426, 0.2426, 0.3871], ["Te", "4d", 0, 0.5, 0.25], ["Se", "2a", 0, 0, 0], ["S", "2b", 0, 0, 0.5]], "relaxed_in": "r²SCAN+rVV10", "starting_structure": "a calculated one from the Alexandria database"}, "ground_state": {"method": "r²SCAN+rVV10", "program": "dft", "energy_above_hull_meV_per_atom": 26, "magnetic_order": "none"}, "notes_on_the_results": {"notes": ["The least direct gap is only 0.93 eV in r²SCAN+rVV10, whose gaps are usually too narrow, so the electronic permittivity and the figures that grow with it may be too large. In our tests r²SCAN's ε∞ was 7% above measurement in GaAs, but 29% in Cu₂O, whose band edge has d states.", "Of the 3.40 that the ions add to the mean permittivity, 1.11 comes from the vibration at 149 cm⁻¹ (kinetic energy 53% Te and 46% Cd), 0.64 from that at 146 cm⁻¹ (65% Te and 35% Cd) and 0.47 from that at 254 cm⁻¹ (89% S). The lowest vibration that adds 0.1 or more is at 146 cm⁻¹ (64% Te, 22% Cd and 13% Se), and adds 0.31. The polar vibrations' mean frequency, weighted by what each adds and taken over inverse squares, is 163 cm⁻¹. That leaves out those under 146 cm⁻¹, which together add only 0.02.", "The lowest optical vibration's kinetic energy is 71% Cd, 17% Te and 11% Se, and the highest one's 89% S."]}, "run_times": {"this_property": ["r²SCAN+rVV10 finite-difference Γ-point phonons with their ground state (8 atoms, 5×5×5 k-mesh): 50 s on 16 vCPUs (AMD EPYC).", "r²SCAN DFPT permittivity and Born charges with their ground state (8 atoms, 5×5×5 k-mesh, 9×9×9 k-mesh for the density and further k-points of its own for the field's response): 2.9 min on 4 vCPUs (Intel Xeon 6975P-C).", "Together these used 25 vCPU-minutes."]}}